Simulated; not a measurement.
{"formula": "Cs2SiAs2", "space_group": "Ibam", "property": "refractive index and optical absorption", "method": {"name": "r²SCAN+rVV10 by independent particles, moved to HSE06's gap, without excitons, local fields, phonons or spin–orbit coupling", "program": "dft", "known_error": "In our tests on 54 crystals with direct gaps over 1.2 eV, it missed the refractive index measured below the gap by 3% on average, while Abbe numbers were about a quarter too high, and absorption near the edge was often only half the measured."}, "notes": ["The onsets share the error of HSE06's gap. In our tests on 150 semiconductors to which it gave 1 to 4 eV, HSE06 missed the measured gap by 0.3 eV on average, and was up to about 1 eV too narrow in ionic ones.", "Coordinates of k are in the reciprocal axes of the conventional cell.", "The remaining notes are on the crystal's structure and ground state.", "The gap in r²SCAN+rVV10 is typically 20 to 30% too narrow, by our tests."], "caution": "Some of these results are doubtful; see the notes after them.", "structure": {"cell": {"a": 7.541, "b": 14.45, "c": 6.416}, "sites": [["Cs", "8j", 0.163, 0.3531, 0], ["Si", "4a", 0, 0, 0.25], ["As", "8j", 0.1563, 0.0911, 0]], "relaxed_in": "r²SCAN+rVV10", "starting_structure": "a measured one from the Crystallography Open Database"}, "values": {"refractive_index_at_long_wavelengths": 2.45, "electronic_permittivity": 6.02, "refractive_index_at_589_nm": 2.75, "refractive_index_at_589_nm_by_polarisation": {"along a": 2.55, "along b": 2.61, "along c": 3.07}, "birefringence_at_long_wavelengths": 0.331, "birefringence_at_589_nm": 0.527, "abbe_number": null, "onset_of_direct_absorption_at_1_per_μm_eV": 2.27, "onset_above_band_gap_eV": 0.49, "onset_of_direct_absorption_at_10_per_μm_eV": 2.62, "direct_absorption_at_589_nm_per_μm": 0, "efficiency_of_an_ideal_solar_cell_0.5_μm_thick_by_direct_absorption_percent": 12.4}, "ground_state": {"method": "r²SCAN+rVV10", "program": "dft", "energy_above_hull_meV_per_atom": 0, "magnetic_order": "none"}, "notes_on_the_results": {"notes": ["Every transition is moved up by 0.46 eV, which makes the least direct gap 2.23 eV, as in HSE06. The band gap in HSE06 is 1.78 eV, and without phonons nothing is absorbed between the two.", "The transition across r²SCAN+rVV10's least direct gap, at the zone-boundary point k = (0, 1, 0), is allowed: its Kane energy 2|p|²/m is 1.4 eV, as a mean over polarisations (0.00 along a, 0.00 along b and 4.1 along c).", "Some polarisation reaches 1 per μm at 2.24 eV, and at 2.50 eV all of them do, a spread of 0.26 eV. By axis, it is first reached at 2.46 eV along a, 2.50 eV along b and 2.24 eV along c.", "Up to 9 eV, the mean ε₂, smoothed, has peaks of 1.9 at 2.7 eV, 9.5 at 4.0 eV and 9.3 at 5.9 eV.", "The mean index rises by 0.3725 from 656 to 486 nm, for an Abbe number of 4.7, which doesn't count, since the crystal absorbs at or near those wavelengths.", "Sunlight (AM1.5G) offers 20.1 mA/cm² above the band gap of 1.78 eV, of which a film 500 nm thick on a mirror, with no reflection at its front, absorbs 9.2. With only the radiative loss of a perfect absorber with that gap, a film's efficiency would be 12.4%. That counts only direct absorption. With so indirect a gap a real film also absorbs with a phonon's help, as silicon does, and could be far more efficient."]}, "run_times": {"this_property": ["HSE06 single point with band energies (10 atoms, 48 k-points, bands at 4 k-points): 4.8 min on 16 vCPUs (Intel Xeon).", "r²SCAN+rVV10 single point with independent-particle optics, 2 runs (10 atoms, 48 k-points): 16 s (1 k-point for the optics, 21 empty bands) and 2.2 min (60 empty bands) on 4 vCPUs (AMD EPYC).", "Together these used 87 vCPU-minutes."]}}